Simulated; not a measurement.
{"formula": "AsS2", "space_group": "P2_1", "property": "point defect", "of": {"defect": "As vacancy", "site": ["As", "2a", 0.2676, 0.2839, 0.9375]}, "method": {"name": "HSE06 supercell at one k-point, with the atoms held where r²SCAN+rVV10 left them after a search in PBEsol, and corrected for its size", "program": "VASP 6.6.1, with our DFT code for the band gap and the permittivities, and pydefect 0.10.1 for the correction", "known_error": "This sort of defect wasn't checked systematically, but donors' levels deeper than 0.1 eV were 0.3 eV from measured ones on average, and anion vacancies' 0.5 eV."}, "notes": ["Charges from +3 to −1 were calculated, in a supercell of 72 atoms whose images lie 10.0 Å apart. There, at one mean-value k-point, away from Γ, VASP relaxed 19 defect structures with PBEsol, and then, with r²SCAN+rVV10, the best at each charge that the defect held. A relaxation stops, often at its first step in the second functional, once it is predicted to gain under 4 meV more in the first or 8 meV in the second, and that gain is counted. One that runs out of steps may have up to 50 meV left. The size correction (after Kumagai and Oba) uses a static permittivity of 7.4 to 13.7 by axis. Of three sites it is on the one that is lowest at a charge of +1, by 0.38 and 0.83 eV in PBEsol. Its other charges were started only there, and on another site its levels may differ. Of the four sites that As has, only three were calculated.", "Only the nearest neighbours are listed, so longer bonds may be left out.", "The remaining notes are on the crystal's structure and ground state.", "The gap in r²SCAN+rVV10 is typically 20 to 30% too narrow, by our tests."], "caution": "Some of these results are doubtful; see the notes after them.", "values": {"host_band_gap_eV": 2.06, "stable_charges": [1, -1], "transition_levels": [{"charges": "+1/-1", "above_valence_band_eV": 1.12, "below_conduction_band_eV": 0.94}]}, "structure": {"cell": {"a": 7.154, "b": 10.007, "c": 7.922, "beta": 106.16}, "sites": [["As", "2a", 0.0355, 0, 0.3759], ["As", "2a", 0.1107, 0.5092, 0.1562], ["As", "2a", 0.2676, 0.2839, 0.9375], ["As", "2a", 0.4055, 0.2906, 0.4684], ["S", "2a", 0.0509, 0.2848, 0.6594], ["S", "2a", 0.0532, 0.2877, 0.1117], ["S", "2a", 0.237, 0.9742, 0.6592], ["S", "2a", 0.2693, 0.0007, 0.2194], ["S", "2a", 0.3186, 0.5054, 0.9783], ["S", "2a", 0.3191, 0.5065, 0.4359], ["S", "2a", 0.3616, 0.7885, 0.6858], ["S", "2a", 0.3957, 0.8154, 0.2457]], "relaxed_in": "r²SCAN+rVV10", "starting_structure": "a calculated one from the Materials Project"}, "ground_state": {"method": "r²SCAN+rVV10", "program": "our DFT code", "energy_above_hull_meV_per_atom": 18, "magnetic_order": "none"}, "notes_on_the_results": {"notes": ["From another starting structure this defect rearranged the whole cell, so a lower form exists, its energies are upper limits, and its levels may be wrong.", "VASP then ran HSE06 on three of the defect's structures and on the perfect cell, with the atoms held. Those are the states that were stable in r²SCAN or might become so, and the hybrid hasn't tested any other charge. The valence-band top is the perfect cell's highest level, moved by r²SCAN's step from its k-point to the true top, and the gap of 2.1 eV is HSE06's by our DFT code.", "As the Fermi level rises through the gap, the defect's charge goes from +1 to −1. (+1/−1) lies 1.12 eV above the valence-band top and 0.94 eV below the conduction-band bottom. It takes more than one electron at once (negative U), and there the charge 0 lies 0.23 eV higher.", "Counting from the valence-band top, the study from r²SCAN+rVV10's energies, in the same gap, has (+1/−1) at 1.08 eV.", "At a charge of +1, one S atom nearby moves 2.0 Å, into the empty site, and then has 2 S at 2.05 to 2.08 Å. At a charge of −1, one S atom nearby moves 2.0 Å, into the empty site, and then has 2 S at 2.06 Å.", "The remark that a lower form exists rests on a run at a charge of −5, beyond the charges that were calculated here. So a further charge may be stable, but that doesn't show a lower form at any of these.", "The remaining notes are on the crystal's structure and ground state.", "Only estimates put some other structures of this formula higher, so one may still be lower. They rest partly on a stored DFT result in ABINIT's r²SCAN, shifted by a fit to the scale of our DFT code's r²SCAN+rVV10, and partly on a structure that a learned potential relaxed, and DFT didn't."]}, "run_times": {"this_property": ["Our DFT code, r²SCAN single point (24 atoms, 20 k-points): 17 s on 4 vCPUs (AMD EPYC).", "Our DFT code, r²SCAN single point (24 atoms, 72 k-points): 19 s on 16 vCPUs (AMD EPYC).", "Our DFT code, r²SCAN single point with band energies, 2 runs (24 atoms): 12 s (40 k-points, bands at 4 k-points) and 29 s (20 k-points, bands at 69 k-points) on 16 vCPUs (AMD EPYC).", "Our DFT code, r²SCAN single point with band energies (24 atoms, 20 k-points, bands at 5 k-points): 25 s on 4 vCPUs (AMD EPYC).", "Our DFT code, HSE06 single point (24 atoms, 36 k-points): 2.6 min on 32 vCPUs (AMD EPYC).", "Our DFT code, r²SCAN DFPT Γ-point phonons, permittivity and Born charges with their ground state (24 atoms, 40 k-points, 40-point k-mesh for the density and further k-points of its own for the field's response): 3.9 min on 16 vCPUs (AMD EPYC).", "pydefect, finite-size charge corrections, 22 runs: 2 to 4 s each on 4 vCPUs, summing to 59 s.", "Its runs, timed or not, include those on the perfect crystal, and the semilocal search for the defect's structures."]}}